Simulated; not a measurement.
{"formula": "YCuBC", "space_group": "P4/nmm", "property": "relaxed structure and formation energy", "method": {"name": "r²SCAN", "program": "dft", "known_error": "On alloys and other crystals with few anions or none in our tests, it missed measured formation enthalpies by 0.05 eV per atom and volumes by 1.5% on average. Its competing phases and elements may have used any of our builds. Put on one zero, their energies agreed within 0.13 meV per atom in nine of ten, but about one magnetic run in fifty ended in another state."}, "notes": ["A learned potential took the relaxation's first steps, and DFT finished it. No distortion of lower symmetry was looked for, except any that an order of spins or orbitals brings, so the crystal may be unstable against one.", "The hull is built from a list of measured and predicted phases of these elements, in the same method. Most of those were relaxed by a learned potential and then loosely by DFT, which in a few left the potential's cell as it was.", "In our tests the cohesive energies of 22 transition metals missed by 0.4 eV per atom on average, and a compound carries its elements' errors in proportion.", "The states at the Fermi level are averaged over about 0.1 eV.", "Our list of phases has no other structure of this formula, so none was compared."], "structure": {"origin_choice": 2, "cell": {"a": 3.574, "c": 7.888}, "sites": [["Y", "2c", 0.25, 0.25, 0.3387], ["Cu", "2a", 0.75, 0.25, 0], ["B", "2c", 0.25, 0.25, 0.8297], ["C", "2c", 0.25, 0.25, 0.6457]], "relaxed_in": "r²SCAN", "before_relaxation": {"source": "a calculated one from the Alexandria database", "space_group": "P4/nmm", "origin_choice": 2, "cell": {"a": 3.586, "c": 7.912}, "sites": [["Y", "2c", 0.25, 0.25, 0.3391], ["Cu", "2a", 0.75, 0.25, 0], ["B", "2c", 0.25, 0.25, 0.8288], ["C", "2c", 0.25, 0.25, 0.6448]]}}, "values": {"formation_energy_eV_per_atom": -0.438, "energy_above_hull_meV_per_atom": 28, "cohesive_energy_eV_per_atom": 5.89, "band_gap_eV": 0.0, "states_at_fermi_level_per_eV_per_atom": 0.23, "unenhanced_sommerfeld_coefficient_mJ_per_K2_per_mol_of_atoms": 0.55, "density_g_per_cm3": 5.78, "volume_Å3_per_atom": 12.59, "magnetic_order": "none", "dimensions_of_bonding": 3, "is_polar": false, "nearest_neighbours_Å": {"B–C": 1.45, "Cu–B": 2.24, "Y–C": 2.42}, "neighbours": {"Y": "5 C (1 at 2.42 and 4 at 2.53 Å), 4 B at 2.85 Å, 4 Cu at 3.21 Å and 8 Y (4 at 3.57 and 4 at 3.59 Å)", "Cu": "4 B at 2.24 Å, 4 Cu at 2.53 Å and 4 Y at 3.21 Å [CuB₄ tetrahedron]", "B": "1 C at 1.45 Å and 4 Cu at 2.24 Å", "C": "1 B at 1.45 Å and 5 Y (1 at 2.42 and 4 at 2.53 Å)"}, "lowest_mixture_of_other_formulas": [{"formula": "Y4B3C4", "space_group": "P-1", "share_of_atoms": 0.33, "formation_energy_eV_per_atom": -0.607, "structure_is_by_analogy": true}, {"formula": "YCu5", "space_group": "P6/mmm", "share_of_atoms": 0.3, "formation_energy_eV_per_atom": -0.194, "structure_is_from": "the Materials Project"}, {"formula": "YB2C2", "space_group": "P4/mbm", "share_of_atoms": 0.25, "formation_energy_eV_per_atom": -0.537, "structure_is_from": "the Materials Project"}, {"formula": "YB2C", "space_group": "P4_2/mbc", "share_of_atoms": 0.12, "formation_energy_eV_per_atom": -0.611, "structure_is_from": "the Materials Project"}], "energy_above_that_mixture_meV_per_atom": 28}, "notes_on_the_results": {"notes": ["Through its 5 C, Y shares edges with 8 Y, and corners with 4 Y (Y–C–Y 174°). That count leaves out Cu and B.", "The formation energy is relative to hcp Y (ferromagnetic in r²SCAN, unlike the real metal; the moments lower that metal by about 40 meV per Y atom), fcc Cu, α-rhombohedral B and graphite.", "No lower state came from starting with parallel spins."]}, "run_times": {"relaxation_and_ground_state": ["The learned potential PET-MAD, first guess at the structure, which DFT may not use (8 atoms): 10 s on 4 vCPUs (AMD EPYC).", "r²SCAN single point, 5 runs (8 atoms): from 7 s (294 k-points, light settings) to 12 s (968 k-points) on 4 vCPUs (AMD EPYC), summing to 48 s.", "r²SCAN relaxation (8 atoms, 384 k-points, 6 steps): 15 s on 4 vCPUs (AMD EPYC).", "r²SCAN relaxation (8 atoms, 968 k-points, 5 steps): 9 s on 16 vCPUs (AMD EPYC).", "r²SCAN single point with band energies (8 atoms, 432 k-points, bands at 205 k-points): 17 s on 4 vCPUs (AMD EPYC).", "Together these used 8.4 vCPU-minutes."]}}